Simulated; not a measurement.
{"formula": "CdZn3S4", "space_group": "P-43m", "property": "point defect", "of": {"defect": "Li on Cd's site"}, "method": {"name": "DD-RSH-CAM supercell at one k-point, with the atoms held where r²SCAN left them after a search in PBEsol, and corrected for its size", "program": "VASP 6.6.1, with our DFT code for the band gap and the permittivities, and pydefect 0.10.1 for the correction", "known_error": "Four deep acceptors' levels were 0.4 to 1.2 eV deeper than measured."}, "notes": ["Charges from +1 to −1 were calculated, in a supercell of 48 atoms whose images lie 9.5 Å apart. There, at one mean-value k-point, away from Γ, VASP relaxed ten defect structures with PBEsol, and then, with r²SCAN, the best at each charge that the defect held. A relaxation stops, often at its first step in the second functional, once it is predicted to gain under 4 meV more in the first or 8 meV in the second, and that gain is counted. One that runs out of steps may have up to 50 meV left. The size correction (after Kumagai and Oba) uses a static permittivity of 8.8.", "VASP then ran DD-RSH-CAM on four of the defect's structures and on the perfect cell, with the atoms held. Those are the states that were stable in r²SCAN or might become so, and the hybrid hasn't tested any other charge. The valence-band top is the perfect cell's highest level, moved by r²SCAN's step from its k-point to the true top, and the gap of 3.6 eV is DD-RSH-CAM's by our DFT code. DD-RSH-CAM's share of exact exchange falls from 100% at short range to 18% at long range, which is the inverse of the crystal's electronic permittivity, and is half way between at 0.4 Å.", "This Li has no valence electron left to give once the defect's charge is −1, so at +1 the further holes are on the host's atoms. Only the nearest neighbours are listed, so longer bonds may be left out.", "The remaining notes are on the crystal's structure and ground state.", "The gap in r²SCAN is typically 20 to 30% too narrow, by our tests."], "structure": {"cell": {"a": 5.511}, "sites": [["Cd", "1a", 0, 0, 0], ["Zn", "3c", 0, 0.5, 0.5], ["S", "4e", 0.2625, 0.2625, 0.2625]], "relaxed_in": "r²SCAN", "starting_structure": "a calculated one from the Materials Project"}, "values": {"host_band_gap_eV": 3.6, "stable_charges": [1, -1], "transition_levels": [{"charges": "+1/-1", "above_valence_band_eV": 0.74, "below_conduction_band_eV": 2.86}]}, "ground_state": {"method": "r²SCAN", "program": "our DFT code", "energy_above_hull_meV_per_atom": 18, "magnetic_order": "none"}, "notes_on_the_results": {"notes": ["As the Fermi level rises through the gap, the defect's charge goes from +1 to −1. (+1/−1) lies 0.74 eV above the valence-band top and 2.86 eV below the conduction-band bottom. It takes more than one electron at once (negative U), and there the charge 0 lies 0.37 eV higher.", "Counting from the valence-band top, the study from r²SCAN's energies, in HSE06's gap of 2.9 eV, has (+1/−1) at 0.29 eV. That puts (+1/−1) 2.65 eV below HSE06's conduction-band bottom.", "At a charge of −1, it has 4 S at 2.40 Å, where Cd had 4 S at 2.51 Å. At a charge of +1, it has 4 S at 2.27 to 2.39 Å, where Cd had 4 S at 2.51 Å, and lies 0.4 Å off the site, and 2 S atoms have moved 1.0 to 1.1 Å off their sites, and two S have formed a bond of 2.12 Å."]}, "run_times": {"this_property": ["Our DFT code, r²SCAN DFPT permittivity and Born charges with their ground state (8 atoms, 5×5×5 k-mesh, further k-points of its own for the field's response): 21 s on 4 vCPUs (AMD EPYC).", "Our DFT code, RPA@r²SCAN dielectric matrix at one q-point with its ground state (8 atoms, 4 k-points, 698 empty bands, 150 eV screening cutoff): 5 s on 16 vCPUs (AMD EPYC).", "Our DFT code, DD-RSH-CAM single point (8 atoms, 54 k-points): 13 s on 16 vCPUs (AMD EPYC).", "Our DFT code, DD-RSH-CAM's screened stand-in single point with band energies (8 atoms, 54 k-points, bands at 1 k-point): 24 s on 16 vCPUs (Intel Xeon).", "Our DFT code, r²SCAN single point (8 atoms, 54 k-points): 9 s on 4 vCPUs (Intel Xeon).", "Our DFT code, HSE06 single point with band energies (8 atoms, 54 k-points, bands at 1 k-point): 18 s on 16 vCPUs (AMD EPYC).", "Our DFT code, r²SCAN single point with band energies (8 atoms, 108 k-points, bands at 4 k-points): 9 s on 4 vCPUs (AMD EPYC).", "Our DFT code, r²SCAN DFPT Γ-point phonons, permittivity and Born charges with their ground state (8 atoms, 5×5×5 k-mesh, further k-points of its own for the field's response): 16 s on 16 vCPUs (AMD EPYC).", "pydefect, finite-size charge corrections, 15 runs: 2 to 3 s each on 4 vCPUs, summing to 33 s.", "Its runs, timed or not, include those on the perfect crystal, and the semilocal search for the defect's structures."]}}